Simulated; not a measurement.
{"formula": "NaAlTi3O8", "space_group": "Cm", "property": "relaxed structure and formation energy", "method": {"name": "r²SCAN", "program": "dft", "known_error": "On oxides and halides in our tests, it missed measured formation enthalpies by 0.07 eV per atom and volumes by 1% on average. Its competing phases and elements may have used any of our builds. Put on one zero, their energies agreed within 0.13 meV per atom in nine of ten, but about one magnetic run in fifty ended in another state."}, "notes": ["The hull is built from a list of measured and predicted phases of these elements, in the same method. Most of those were relaxed by a learned potential and then loosely by DFT, which in a few left the potential's cell as it was.", "In our tests the cohesive energies of 22 transition metals missed by 0.4 eV per atom on average, and a compound carries its elements' errors in proportion.", "A label such as Ti1 counts that element's sites, in the structure's order.", "The formation energy is relative to bcc Na, fcc Al, ω-Ti (lower in r²SCAN than its usual form) and O₂ molecules.", "Our list of phases has no other structure of this formula, so none was compared.", "The relaxed crystal is itself among the listed phases, one from the Materials Project.", "In a wide-gap oxide of Ti, V, Nb, Ta, Mo or W, the gap in r²SCAN is typically 0 to 15% below the measured edge of absorption, by our tests."], "values": {"formation_energy_eV_per_atom": -3.185, "energy_above_hull_meV_per_atom": 3, "cohesive_energy_eV_per_atom": 6.37, "band_gap_eV": 3.06, "gap_is_direct": false, "least_direct_gap_eV": 3.22, "density_g_per_cm3": 3.82, "volume_Å3_per_atom": 10.74, "magnetic_order": "none", "dimensions_of_bonding": 3, "is_polar": true, "nearest_neighbours_Å": {"Ti–O": 1.78, "Al–O": 1.85, "Na–O": 2.41}, "neighbours": {"Na": "11 O at 2.41 to 3.20 Å, 2 Al at 3.00 Å and 2 Ti at 3.09 Å [1 more O at 3.38 Å]", "Al": "6 O at 1.85 to 2.05 Å [AlO₆ octahedron, uneven bonds, angles 82 to 98°]", "Ti1, Ti2 and Ti3": "6 O at 1.78 to 2.23 Å [TiO₆ octahedron, uneven bonds, angles 73 to 111°]", "O1": "1 Al at 1.92 Å, 2 Ti at 1.94 Å and 1 Na at 2.79 Å", "O2": "3 Ti (2 at 1.94 and 1 at 2.15 Å) and 1 Al at 2.05 Å", "O3": "1 Ti at 1.78 Å, 1 Al at 1.85 Å (Ti–O–Al 163°) and 2 Na at 2.41 Å", "O4": "2 Ti at 1.85 and 2.23 Å, 1 Al at 1.91 Å and 2 Na at 2.65 Å", "O5": "3 Ti (1 at 1.86, 1 at 1.93 and 1 at 2.05 Å) and 2 Na at 3.20 Å", "O6": "2 Ti at 1.78 and 1.92 Å (160° apart) and 2 Na at 2.52 Å", "O7": "2 Al at 1.91 Å (159° apart), 2 Ti at 2.13 and 2.19 Å and 1 Na at 2.68 Å", "O8": "3 Ti (2 at 1.93 and 1 at 1.96 Å) and 1 Na at 3.02 Å"}, "shortest_distances_of_other_pairs_Å": {"Al–Ti": 3.02, "Ti–Ti": 3.05, "Na–Na": 3.76, "Al–Al": 3.76}, "lowest_mixture_of_other_formulas": [{"formula": "Na2Ti6O13", "space_group": "C2/m", "share_of_atoms": 0.646, "formation_energy_eV_per_atom": -3.157, "structure_is_from": "the Materials Project"}, {"formula": "NaAl5Ti2O12", "space_group": "Pbam", "share_of_atoms": 0.308, "formation_energy_eV_per_atom": -3.232, "structure_is_from": "the Materials Project"}, {"formula": "TiO2", "space_group": "I4_1/amd", "share_of_atoms": 0.046, "formation_energy_eV_per_atom": -3.326, "structure_is_from": "the Materials Project"}], "energy_above_that_mixture_meV_per_atom": 3}, "structure": {"cell": {"a": 12.122, "b": 3.763, "c": 6.439, "beta": 108.09}, "sites": [["Na", "2a", 0, 0, 0], ["Al", "2a", 0.3135, 0, 0.7472], ["Ti", "2a", 0.4131, 0, 0.3331], ["Ti", "2a", 0.6197, 0, 0.7559], ["Ti", "2a", 0.7183, 0, 0.3516], ["O", "2a", 0.1581, 0, 0.7635], ["O", "2a", 0.2537, 0, 0.4129], ["O", "2a", 0.386, 0, 0.0453], ["O", "2a", 0.4606, 0, 0.6966], ["O", "2a", 0.5748, 0, 0.4218], ["O", "2a", 0.6445, 0, 0.0649], ["O", "2a", 0.7863, 0, 0.7093], ["O", "2a", 0.8791, 0, 0.3447]], "relaxed_in": "r²SCAN", "before_relaxation": {"source": "a calculated one from the Materials Project", "space_group": "Cm", "cell": {"a": 12.229, "b": 3.8, "c": 6.51, "beta": 108.22}, "sites": [["Na", "2a", 0, 0, 0], ["Al", "2a", 0.3044, 0, 0.7135], ["Ti", "2a", 0.4028, 0, 0.2986], ["Ti", "2a", 0.6089, 0, 0.7219], ["Ti", "2a", 0.71, 0, 0.3202], ["O", "2a", 0.1488, 0, 0.7287], ["O", "2a", 0.2433, 0, 0.3767], ["O", "2a", 0.3763, 0, 0.0108], ["O", "2a", 0.451, 0, 0.6627], ["O", "2a", 0.5642, 0, 0.3851], ["O", "2a", 0.6364, 0, 0.032], ["O", "2a", 0.7762, 0, 0.6727], ["O", "2a", 0.8701, 0, 0.3103]]}}, "notes_on_the_results": {"notes": ["DFT reaches this structure both by itself and after a learned potential has taken the relaxation's first steps. No distortion of lower symmetry was looked for, except any that an order of spins or orbitals brings, so the crystal may be unstable against one.", "Through its 11 O, Na shares faces with 2 Na, 2 Al and 4 Ti, edges with 2 Ti, and corners with 1 Al and 7 Ti. Through its 6 O, Al shares faces with 2 Na, edges with 5 Ti, and corners with 1 Na, 2 Al (Al–O–Al 159°) and 2 Ti. Through its 6 O, Ti1 shares faces with 2 Na, edges with 1 Al and 3 Ti, and corners with 2 Na, 1 Al and 3 Ti (Ti–O–Ti 150 to 154°). Through its 6 O, Ti2 shares faces with 2 Na, edges with 2 Al and 2 Ti, and corners with 3 Na, 1 Al and 3 Ti (Ti–O–Ti 153 to 160°). Through its 6 O, Ti3 shares edges with 2 Na, 2 Al and 3 Ti, and corners with 2 Na and 4 Ti (Ti–O–Ti 150 to 160°).", "The TiO₂ in the mixture lies 14 meV per atom below its usual form, which is in space group P4_2/mnm (COD 9001681).", "No moments survive from a start with parallel spins.", "The band gap is indirect, from a point near k = (1, 0.42, −0.5) to Γ. The least direct gap lies at a point near k = (0.43, 0, −0.12). Here k is in the reciprocal axes of the conventional cell."]}, "run_times": {"relaxation_and_ground_state": ["r²SCAN single point, 3 runs (13 atoms): from 8 s (72 k-points, spin-polarised) to 27 s (288 k-points) on 4 vCPUs, summing to 57 s.", "r²SCAN relaxation, 2 runs (13 atoms, 6 steps): 12 s (72 k-points) and 19 s (45 k-points) on 4 vCPUs (Intel Xeon).", "r²SCAN single point with band energies (13 atoms, 72 k-points, bands at 142 k-points): 11 s on 16 vCPUs (AMD EPYC).", "r²SCAN single point with band energies, 2 runs (13 atoms, 72 k-points): 9 s (bands at 15 k-points) and 12 s (bands at 32 k-points) on 4 vCPUs.", "Together these used 10 vCPU-minutes."]}}